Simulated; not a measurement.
{"formula": "Co3Fe4(PO4)6", "space_group": "P-1", "property": "dielectric response", "method": {"name": "r²SCAN+U (U = 2.3 eV on Co and 2.5 eV on Fe) finite displacements for the vibrations and the Born charges, by forces and Berry phases, and HSE06 perturbation theory for the electronic permittivity, at 0 K, in its magnetic order", "program": "dft", "known_error": "In our tests of this method on magnetic insulators in which HSE06 gave a value, most of them with a U, the electronic permittivity was typically 5% from the measured one (12 crystals, whose mean errors reached 10%), and the static one typically 7% (15, many measured at room temperature, whose mean errors reached 21%)."}, "notes": ["Perturbation theory here doesn't take r²SCAN with spin, so the electronic permittivity is HSE06's, on the same structure.", "The indices and the reflectance, at normal incidence, hold well below the gap and above the vibrations, and the polarisability is by Clausius and Mossotti's relation. A single permittivity is a mean over directions, and the single index and the reflectance follow from the mean electronic permittivity. The principal indices are listed lowest first, and the birefringence is their spread.", "Tensors have x along a and y in the plane of a and b, and a Born tensor is that of the atom at its site's listed position, with a row for each direction of the field. An element's sites are numbered in the structure's order.", "The listed frequencies are harmonic, at Γ and transverse, with each degenerate set given once. Stability away from Γ wasn't calculated.", "The remaining notes are on the crystal's structure and ground state.", "In our tests on oxides, the gap in r²SCAN with a U missed measured ones by 0.5 eV on average, and was about as often too wide as too narrow.", "r²SCAN+U can choose the wrong magnetic order, or give one to a crystal that really has none."], "caution": "Some of these results are doubtful; see the notes after them.", "structure": {"cell": {"a": 6.354, "b": 7.927, "c": 9.314, "alpha": 104.48, "beta": 108.65, "gamma": 101.6}, "sites": [["Co", "1a", 0, 0, 0], ["Co", "2i", 0.2931, 0.8099, 0.2895], ["Fe", "2i", 0.0469, 0.7243, 0.5281], ["Fe", "2i", 0.3827, 0.4515, 0.1144], ["P", "2i", 0.0899, 0.5919, 0.8317], ["P", "2i", 0.2264, 0.1483, 0.7709], ["P", "2i", 0.3927, 0.2253, 0.3681], ["O", "2i", 0.0157, 0.1892, 0.6614], ["O", "2i", 0.0616, 0.5479, 0.6526], ["O", "2i", 0.1095, 0.7847, 0.9152], ["O", "2i", 0.1246, 0.5391, 0.1629], ["O", "2i", 0.2108, 0.9498, 0.7078], ["O", "2i", 0.2267, 0.1979, 0.9438], ["O", "2i", 0.2483, 0.2737, 0.4648], ["O", "2i", 0.2657, 0.0355, 0.2349], ["O", "2i", 0.309, 0.538, 0.9148], ["O", "2i", 0.373, 0.7746, 0.51], ["O", "2i", 0.4475, 0.3657, 0.2888], ["O", "2i", 0.4555, 0.2671, 0.7751]], "relaxed_in": "r²SCAN+U (U = 2.3 eV on Co and 2.5 eV on Fe)", "starting_structure": "a measured one from the Crystallography Open Database"}, "values": {"static_permittivity": 9.63, "electronic_permittivity": 3.48, "ionic_permittivity": 6.15, "refractive_index": 1.87, "principal_refractive_indices": [1.832, 1.873, 1.892], "birefringence": 0.06, "reflectance_below_the_gap": 0.091, "electronic_polarisability_Å3_per_formula_unit": 44.3, "static_permittivity_tensor": [[9.82, 0.44, 0.01], [0.44, 9.16, 0.24], [0.01, 0.24, 9.92]], "electronic_permittivity_tensor": [[3.47, 0.01, -0.1], [0.01, 3.52, -0.03], [-0.1, -0.03, 3.45]], "born_charges_e": [{"site": "Co1", "mean": 2.48, "tensor": [[2.16, -0.09, -0.1], [-0.18, 2.81, 0.08], [-0.17, -0.01, 2.46]]}, {"site": "Co2", "mean": 2.35, "tensor": [[2.44, -0.2, -0.12], [-0.12, 2.56, -0.02], [-0.15, -0.13, 2.06]]}, {"site": "Fe1", "mean": 3.87, "tensor": [[4.07, 0, -0.22], [0.15, 3.85, 0.39], [-0.3, -0.04, 3.7]]}, {"site": "Fe2", "mean": 3.75, "tensor": [[3.64, 0.22, -0.29], [0.09, 3.71, -0.58], [-0.19, 0.03, 3.91]]}, {"site": "P1", "mean": 3.94, "tensor": [[4.43, -0.14, 0.14], [-0.29, 3.3, -0.39], [0.1, -0.13, 4.08]]}, {"site": "P2", "mean": 4.2, "tensor": [[3.77, 0.3, 0.01], [-0.09, 4.4, 0.32], [0.23, 0.43, 4.43]]}, {"site": "P3", "mean": 4.31, "tensor": [[4.66, -0.08, -0.05], [0.22, 4.35, -0.11], [-0.07, -0.8, 3.91]]}, {"site": "O1", "mean": -1.96, "tensor": [[-1.97, 0.3, -0.34], [0.4, -1.69, 0.64], [-0.55, 0.75, -2.22]]}, {"site": "O2", "mean": -2.04, "tensor": [[-1.21, 0.15, 0.39], [-0.01, -2.01, 0.37], [0.42, 0.19, -2.9]]}, {"site": "O3", "mean": -1.67, "tensor": [[-1.46, 0.55, 0.28], [0.54, -2.04, -0.47], [0.3, -0.52, -1.52]]}, {"site": "O4", "mean": -1.92, "tensor": [[-2.71, -0.55, 0.17], [-0.35, -1.78, -0.15], [0.19, -0.19, -1.27]]}, {"site": "O5", "mean": -1.97, "tensor": [[-1.16, 0.09, 0.09], [0.25, -2.92, -1.23], [0.12, -1.16, -1.84]]}, {"site": "O6", "mean": -1.97, "tensor": [[-1.33, -0.32, 0.46], [-0.22, -1.74, -0.32], [0.5, -0.37, -2.85]]}, {"site": "O7", "mean": -2.02, "tensor": [[-3.53, 0.11, 0.77], [-0.13, -1.13, 0.01], [0.73, 0.08, -1.4]]}, {"site": "O8", "mean": -1.86, "tensor": [[-1.28, 0.09, -0.24], [0.01, -2.43, -0.51], [-0.24, -0.13, -1.86]]}, {"site": "O9", "mean": -2.13, "tensor": [[-2.93, 0.48, -0.48], [0.46, -1.58, 0.68], [-0.49, 0.62, -1.89]]}, {"site": "O10", "mean": -2.08, "tensor": [[-2.81, 0.05, -0.76], [0.18, -1.32, 0.32], [-0.61, 0.48, -2.1]]}, {"site": "O11", "mean": -2.06, "tensor": [[-1.23, -0.32, 0.19], [-0.32, -2.8, 1.36], [0.19, 1.45, -2.16]]}, {"site": "O12", "mean": -1.98, "tensor": [[-2.47, -0.67, 0.06], [-0.7, -2.15, -0.36], [-0.08, -0.56, -1.33]]}], "infrared_active_frequencies_cm-1": [116, 127, 135, 139, 149, 156, 173, 177, 179, 191, 209, 218, 226, 236, 242, 254, 261, 262, 279, 290, 301, 314, 326, 338, 358, 380, 393, 395, 414, 442, 465, 473, 520, 541, 554, 556, 575, 582, 602, 611, 632, 641, 906, 924, 937, 941, 957, 983, 995, 1011, 1076, 1098, 1155, 1188], "permittivity_that_each_adds": [0.06, 0.13, 0.09, 0.11, 0.22, 0.06, 0.09, 0.11, 0.08, 0.02, 0.13, 0.1, 0.34, 0.22, 0.22, 0.3, 0.01, 0.48, 0.06, 0.3, 0.24, 0.5, 0.1, 0.23, 0.14, 0.24, 0.1, 0.12, 0.01, 0.02, 0.02, 0.01, 0.01, 0.06, 0.03, 0.01, 0.05, 0.08, 0.01, 0.07, 0.01, 0.01, 0.17, 0.2, 0.07, 0.1, 0.04, 0.05, 0.02, 0.05, 0.04, 0.09, 0.13, 0.01], "other_optical_frequencies_cm-1": [105, 111, 113, 128, 137, 150, 159, 175, 179, 185, 194, 209, 217, 230, 233, 242, 251, 257, 273, 286, 303, 322, 331, 357, 363, 378, 386, 391, 415, 439, 460, 472, 507, 543, 563, 577, 581, 588, 602, 612, 626, 637, 928, 939, 945, 959, 969, 986, 996, 1001, 1078, 1088, 1163, 1204], "highest_polar_longitudinal_frequency_cm-1": 1246}, "ground_state": {"method": "r²SCAN+U", "program": "dft", "energy_above_hull_meV_per_atom": 0, "magnetic_order": "antiferromagnetic"}, "notes_on_the_results": {"notes": ["Those differ slightly, which adds to the error of any difference between the runs, and can by itself fail a check.", "Of the 6.15 that the ions add to the mean permittivity, 0.50 comes from the vibration at 314 cm⁻¹ (kinetic energy 56% O and 29% Fe). The lowest vibration that adds 0.1 or more is at 127 cm⁻¹ (52% O, 29% Co and 12% Fe), and adds 0.13. The polar vibrations' mean frequency, weighted by what each adds and taken over inverse squares, is 255 cm⁻¹.", "The lowest optical vibration's kinetic energy is 35% O, 32% Co and 23% Fe, and the highest one's 62% O and 37% P.", "The structure's symmetry forbids piezoelectricity.", "A comparison in PBEsol, with a U of 3.32 eV on Co and 3.5 eV on Fe, on the crystal relaxed again, gave no result. One of its runs stopped before its end. That relaxation, and any run in PBEsol with phonons or Berry phases, count in this record's times, but not in its values."]}, "run_times": {"this_property": ["r²SCAN+U finite-difference Γ-point phonons with their ground state (74 atoms, 18 k-points, spin-polarised): 2.0 h on 16 vCPUs (AMD EPYC).", "r²SCAN+U single point with Berry-phase polarisation, 104 runs (74 atoms, 48 k-points, spin-polarised): 10 to 32 min each on 32 vCPUs (AMD EPYC), summing to 33 h.", "r²SCAN+U single point with Berry-phase polarisation, 8 runs (74 atoms, 48 k-points, spin-polarised): 3.6 to 4.6 min each on 16 vCPUs (AMD EPYC), summing to 31 min.", "HSE06 single point (74 atoms, 8 k-points, spin-polarised): 2.6 h on 16 vCPUs (AMD EPYC).", "HSE06 DFPT permittivity and Born charges with their ground state (74 atoms, 8 k-points, further k-points of its own for the field's response, spin-polarised): 32 min on 32 vCPUs (AMD EPYC).", "PBEsol+U single point, 2 runs (74 atoms, 18 k-points, spin-polarised): 32 to 36 s each on 16 vCPUs (AMD EPYC).", "PBEsol+U search for the lowest filling of the orbitals (74 atoms, 4 k-points, spin-polarised, light settings): 2.6 min on 16 vCPUs (AMD EPYC).", "PBEsol+U relaxation (74 atoms, 18 k-points, spin-polarised, 6 steps): 57 s on 16 vCPUs (AMD EPYC).", "PBEsol+U single point (74 atoms, 48 k-points, spin-polarised): 91 s on 16 vCPUs (AMD EPYC).", "PBEsol+U single point with band energies, 2 runs (74 atoms, 48 k-points, spin-polarised): 2.5 min (bands at 64 k-points) and 3.0 min (bands at 60 k-points) on 16 vCPUs (AMD EPYC).", "PBEsol+U DFPT Γ-point phonons, permittivity and Born charges with their ground state, unfinished (74 atoms, 18 k-points, spin-polarised): 20 h on 16 vCPUs (AMD EPYC).", "Together these used 1469 vCPU-hours."]}}